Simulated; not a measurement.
{"formula": "PbInNpCl6", "space_group": "P-31c", "property": "refractive index and optical absorption", "method": {"name": "r²SCAN+rVV10 by independent particles, moved to HSE06's gap, without excitons, local fields, phonons or spin–orbit coupling", "program": "dft", "known_error": "We have no test on magnets, and in our tests on 54 other crystals with direct gaps over 1.2 eV, it missed the refractive index measured below the gap by 3% on average."}, "notes": ["In a magnet one shift for all transitions is crude, and those within an ion's own shell, which colour many such crystals, are missing. With Pb and Np, spin–orbit coupling could lower the edge by anything from almost nothing to about 1.2 eV, and no value from this spectrum is corrected for that. If p, d or f levels of Pb and Np form a band edge, spin–orbit coupling mixes them, which can brighten a weak or forbidden transition, though not one that parity forbids. r²SCAN+rVV10 misplaces the f levels of Np, so the transitions from or to them are unreliable.", "Spin–orbit coupling, which is left out, splits a partly filled f shell, and may change the gap and this spectrum markedly.", "The onsets share the error of HSE06's gap. We have no test on such magnets, and in our tests on four magnetic dioxides of actinides HSE06 missed the measured gap by 0.3 eV on average.", "The remaining notes are on the crystal's structure and ground state.", "A partly filled 5f shell has several states in r²SCAN, and a calculation can end in one that is up to 0.1 eV per atom above the lowest, with another gap and another ranking of the magnetic orders.", "The ground state's moments on neptunium are the spins alone, without the orbital moments that spin–orbit coupling brings. The real moments on neptunium, and their order, may be quite different, or they may vanish.", "r²SCAN puts the filled 5f levels of neptunium too high and the empty ones too low, so the real gap may be much wider than r²SCAN's, as it was by 1.5 to 2 eV in our tests of three dioxides.", "With spin–orbit coupling a gap in r²SCAN+rVV10 is usually too narrow, so it needn't be nearer the real one than the gap without.", "r²SCAN+rVV10 can choose the wrong magnetic order, or give one to a crystal that really has none."], "caution": "The crystal's structure or ground state is in some doubt; see the notes after the results.", "structure": {"cell": {"a": 7.473, "c": 12.303}, "sites": [["Pb", "2c", "1/3", "2/3", 0.25], ["In", "2b", 0, 0, 0], ["Np", "2d", "2/3", "1/3", 0.25], ["Cl", "12i", 0.0133, 0.3693, 0.6283]], "relaxed_in": "r²SCAN+rVV10", "starting_structure": "a calculated one from the Alexandria database"}, "values": {"refractive_index_at_long_wavelengths": 1.86, "electronic_permittivity": 3.45, "refractive_index_at_589_nm": 1.9, "refractive_index_at_589_nm_by_polarisation": {"across c": 1.93, "along c": 1.85}, "birefringence_at_long_wavelengths": 0.068, "birefringence_at_589_nm": 0.076, "abbe_number": 26, "onset_of_direct_absorption_at_1_per_μm_eV": 4.29, "onset_above_band_gap_eV": 0.84, "onset_of_direct_absorption_at_10_per_μm_eV": 4.76, "direct_absorption_at_589_nm_per_μm": 0, "efficiency_of_an_ideal_solar_cell_0.5_μm_thick_by_direct_absorption_percent": 0.3}, "ground_state": {"method": "r²SCAN+rVV10", "program": "dft", "energy_above_hull_meV_per_atom": 107, "magnetic_order": "ferromagnetic", "kind_of_order_is_decided_in_this_method": false}, "notes_on_the_results": {"notes": ["Every transition is moved up by 1.53 eV, which makes the least direct gap 3.44 eV, as in HSE06. That is also its band gap.", "The transition across r²SCAN+rVV10's least direct gap, at M, is forbidden or nearly so: its Kane energy 2|p|²/m is under 0.01 eV. The first transition at that point whose mean Kane energy is 1 eV or more lies 2.28 eV higher.", "Direct absorption that is under 1 per μm, but can still matter in a thick piece, begins at the least direct gap of 3.44 eV.", "The polarisations' onsets lie close together: their spread, from where one reaches 1 per μm to where all do, is 0.02 eV.", "Up to 10 eV, the mean ε₂, smoothed by 0.1 eV, has peaks of 1.4 at 4.9 eV, 3.4 at 5.8 eV, 4.1 at 6.9 eV and 6.8 at 8.0 eV.", "The remaining notes are on the crystal's structure and ground state.", "The magnetic order is undecided, since the lowest states are too close to rank with confidence.", "The magnetic order is in doubt, since the runs that ranked the orders may have filled the orbitals differently."]}, "run_times": {"this_property": ["HSE06 single point with band energies (18 atoms, 18 k-points, bands at 3 k-points, spin-polarised): 10 min on 16 vCPUs (Intel Xeon).", "HSE06 single point with band energies (18 atoms, 18 k-points, bands at 3 k-points, spin-polarised): 3.1 min on 32 vCPUs (Intel Xeon).", "PBEsol+U single point, 2 runs (18 atoms, 2×2×2 k-mesh, spin-polarised): 35 to 44 s each on 4 vCPUs (Intel Xeon).", "PBEsol+U search for the lowest filling of the orbitals (18 atoms, 2×2×2 k-mesh, spin-polarised, light settings): 2.5 min on 4 vCPUs (Intel Xeon).", "r²SCAN+rVV10 single point with independent-particle optics, 2 runs (18 atoms, 75 k-points, spin-polarised): 92 s (1 k-point for the optics, 60 empty bands) and 12 min (127 empty bands, k·p interpolation between the k-points) on 16 vCPUs (Intel Xeon).", "Together these used 8.2 vCPU-hours."]}}